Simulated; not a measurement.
{"formula": "RbCu2VS4", "space_group": "Ama2", "property": "the gap, split-off energies, and Rashba and valley splittings of an insulator", "method": {"name": "a study of the band edges with spin–orbit coupling, starting from the crystal as relaxed in r²SCAN", "program": "dft", "settings": {"functional": "r2SCAN"}, "run_in": "r²SCAN with spin–orbit coupling", "as_run": ["The DFT code calculated the crystal again in r²SCAN with spin–orbit coupling, self-consistently and with no atom moved."], "in_general": "The DFT code finds the band edges self-consistently with spin–orbit coupling, on the ground state's structure. A Rashba or other linear coefficient is half the slope at which the spins' branches part, from where time reversal joins them. In r²SCAN, split-off energies lie typically 5% under the measurements in Carrier and Wei (arXiv:cond-mat/0403409). One giant Rashba splitting matches Sakano's photoemission (arXiv:1205.3005). The gaps are too narrow. The DFT code gives the levels and spins. Our own scripts take their differences and slopes, and take the crystal field out of a split-off energy by Hopfield's model."}, "notes": ["The DFT code calculated the crystal again in r²SCAN with spin–orbit coupling, self-consistently and with no atom moved."], "values": {"band_gap_with_spin–orbit_coupling_in_r²SCAN_in_eV": 1.27, "split-off_energy_of_the_valence_edge_in_r²SCAN_in_eV": null, "spin_splitting_at_the_valence_edge_in_r²SCAN_in_meV": 0, "linear_coefficient_of_the_valence_edge's_spin_splitting_in_r²SCAN_in_eV_Å": 0.07, "share_of_Rashba's_pattern_in_the_valence_edge's_spins_in_r²SCAN_in_%": 64, "share_of_the_valence_edge's_spins_on_one_axis_in_r²SCAN_in_%": 97, "overall_share_of_the_valence_edge's_spins_on_one_axis_in_r²SCAN_in_%": 56, "split-off_energy_of_the_conduction_edge_in_r²SCAN_in_eV": null, "spin_splitting_at_the_conduction_edge_in_r²SCAN_in_meV": 7, "linear_coefficient_of_the_conduction_edge's_spin_splitting_in_r²SCAN_in_eV_Å": null, "share_of_Rashba's_pattern_in_the_conduction_edge's_spins_in_r²SCAN_in_%": null, "share_of_the_conduction_edge's_spins_on_one_axis_in_r²SCAN_in_%": null, "overall_share_of_the_conduction_edge's_spins_on_one_axis_in_r²SCAN_in_%": null, "valley_splitting_of_the_valence_edge_in_r²SCAN_in_meV": 0}, "structure": {"cell": {"a": 7.404, "b": 18.397, "c": 5.391}, "sites": [["Rb", "4b", 0.25, 0.1826, 0], ["Cu", "4a", 0, 0, 0.2629], ["Cu", "4b", 0.25, 0.396, 0.2464], ["V", "4b", 0.25, 0.3934, 0.7468], ["S", "4b", 0.25, 0.2991, 0.5096], ["S", "4b", 0.25, 0.4927, 0.5137], ["S", "8c", 0.0095, 0.3942, 0.9814]], "relaxed_in": "r²SCAN", "starting_structure": "a measured one from the Crystallography Open Database"}, "notes_on_the_results": {"notes": ["Band gap with the coupling: 1.27 eV, indirect, from the zone-boundary point k = (0, 0.5, 0.5) to a point near k = (0.25, 0, 0), against 1.28 eV without it. Here k is in the reciprocal axes of the conventional cell.", "Without the coupling, the valence edge at the zone-boundary point k = (0, 0.5, 0.5) has three levels within 149 meV. With it, the second pair of levels there lies 85 meV lower than the first, and the third 157 meV lower. The closest fit to one threefold level has a split-off energy of 40 meV. That doesn't count as a value, since unrelated levels can fit so small an energy by chance.", "Without the coupling, the conduction edge isn't a threefold level that lies clear of the other bands, so it gets no split-off energy.", "Spins at the valence edge: the band's two branches lie within 1 meV of each other. Near the zone-boundary point k = (0, 0.5, 0.5) they part by 2αk, with a linear coefficient α of 0.07 eV Å along [1 0 0] and next to nothing across it. The spins keep mostly to one axis, roughly along [0 1 3]. Their component along it makes up 97% of their squared length, with each direction of k weighted by its splitting squared. The points that are equivalent to it, or nearly, have other axes, and over them all the share is 56%. Rashba's pattern makes up 64% of the spins' squared length, with the same weights.", "Spins at the conduction edge: the band's two branches lie 6.8 meV apart. The edge is a valley away from the k-points at which time reversal makes them meet, so it has no linear coefficient."]}, "run_times": {"this_calculation": ["r²SCAN+SOC single point with band energies (16 atoms, 36 k-points, with a search for the band edges over many further k-points): 86 s on 16 vCPUs (AMD EPYC)."]}}